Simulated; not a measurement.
{"formula": "Rb3AgPu2O9", "space_group": "P-3m1", "property": "band gap", "method": {"name": "HSE06, without phonons or spin–orbit coupling", "program": "dft", "known_error": "We have no test on such magnets, and in our tests on four magnetic dioxides of actinides HSE06 missed the measured gap by 0.3 eV on average."}, "notes": ["Spin–orbit coupling, which is left out, splits a partly filled f shell, and may change this gap markedly.", "The remaining notes are on the crystal's structure and ground state.", "A partly filled 5f shell has several states in r²SCAN, and a calculation can end in one that is up to 0.1 eV per atom above the lowest, with another gap and another ranking of the magnetic orders.", "r²SCAN puts the filled 5f levels of plutonium too high and the empty ones too low, so the real gap may be much wider than r²SCAN's, as it was by 1.5 to 2 eV in our tests of three dioxides.", "r²SCAN can choose the wrong magnetic order, or give one to a crystal that really has none."], "caution": "The crystal's structure or ground state is in some doubt; see the notes after the results.", "structure": {"cell": {"a": 6.059, "c": 7.5}, "sites": [["Rb", "1a", 0, 0, 0], ["Rb", "2d", "1/3", "2/3", 0.3491], ["Ag", "1b", 0, 0, 0.5], ["Pu", "2d", "1/3", "2/3", 0.8396], ["O", "3e", 0.5, 0, 0], ["O", "6i", 0.183, 0.817, 0.6923]], "relaxed_in": "r²SCAN", "starting_structure": "a calculated one from the Alexandria database"}, "values": {"band_gap_eV": 2.23, "gap_type": "indirect, but nearly direct", "valence_top_at": "M", "conduction_bottom_at": "A", "least_direct_gap_eV": 2.24, "least_direct_gap_at": "A", "band_gap_with_spin_orbit_eV": null}, "ground_state": {"method": "r²SCAN", "program": "dft", "energy_above_hull_meV_per_atom": 38, "band_gap_eV": 1.13, "band_gap_with_spin_orbit_eV": 0.86, "magnetic_order": "antiferromagnetic"}, "notes_on_the_results": {"notes": ["HSE06 with spin–orbit coupling isn't set up here for magnets. The change that the coupling makes in r²SCAN would leave a gap of 1.96 eV, but what it does to this partly filled shell there needn't hold in HSE06.", "The remaining notes are on the crystal's structure and ground state.", "The ground state's moments on plutonium are the spins alone, without the orbital moments that spin–orbit coupling brings. The real moments on plutonium, and their order, may be quite different, or they may vanish."]}, "run_times": {"this_property": ["HSE06 single point with band energies (15 atoms, 36 k-points, bands at 3 k-points, spin-polarised): 3.1 min on 16 vCPUs (Intel Xeon).", "PBEsol+U single point, 2 runs (15 atoms, 18 k-points, spin-polarised): 10 to 21 s each on 4 vCPUs (Intel Xeon).", "PBEsol+U search for the lowest filling of the orbitals (15 atoms, 18 k-points, spin-polarised, light settings): 19 s on 4 vCPUs (Intel Xeon).", "HSE06 single point (15 atoms, 36 k-points, spin-polarised): 77 s on 16 vCPUs (Intel Xeon).", "Together these used 74 vCPU-minutes."]}}